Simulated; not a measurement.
{"formula": "Ba(O2)2", "space_group": "P2_1/c", "property": "lattice thermal conductivity", "of": {"temperature_K": 600}, "method": {"name": "the phonons' Boltzmann equation with three-phonon, four-phonon and isotope scattering but none by spins, and wave-like tunnelling between branches, on forces from r²SCAN", "program": "The DFT code, phono3py 4.13 and FourPhonon 1.3, with our own scripts for the force constants", "known_error": "In our tests near 300 K, some in PBEsol, crystals that were too anharmonic for this method or had imaginary modes came out at 0.3 to 4 times the measured value."}, "notes": ["The forces are those of the ferromagnetic state that was calculated, at 0 K. Heat that the spins carry is left out, and so is their scattering of phonons. That scattering would lower the lattice's part, above all where the spins are disordered. In our test at 300 K, MnF₂, MnO and MnTe, and NiO and Fe₂O₃ with a U, came out at 0.7 to 1.4 times their measured conductivities, but Cr₂O₃ at 3.4 times.", "Wavevectors q are in the reciprocal axes of the conventional cell.", "The remaining notes are on the crystal's structure and ground state.", "Where the moments lie on non-metals, the gap in r²SCAN can be far narrower than a hybrid functional's.", "r²SCAN can choose the wrong magnetic order, or give one to a crystal that really has none."], "caution": "Some of these results are doubtful; see the notes after them.", "structure": {"cell": {"a": 4.229, "b": 10.236, "c": 8.099, "beta": 104.63}, "sites": [["Ba", "4e", 0.1848, 0.1618, 0.3193], ["O", "4e", 0.1315, 0.0728, 0.7303], ["O", "4e", 0.2267, 0.7081, 0.5076], ["O", "4e", 0.2945, 0.0129, 0.6326], ["O", "4e", 0.4209, 0.7122, 0.4024]], "relaxed_in": "r²SCAN", "starting_structure": "a calculated one from the Alexandria database"}, "values": {"conductivity_W_per_m_K": null}, "ground_state": {"method": "r²SCAN", "program": "dft", "energy_above_hull_meV_per_atom": 57, "magnetic_order": "ferromagnetic", "kind_of_order_is_decided_in_this_method": false}, "notes_on_the_results": {"notes": ["The conductivity isn't settled, since in displacements as large as thermal motion's at 600 K the cubic forces are 36.0% of the harmonic ones, and we trust force constants of the lattice at rest only up to 30%. The fitted force constants give no imaginary phonon.", "Its phonons' widths are on average 98.2% of their frequencies, counting none as over 100%, where we trust this perturbation theory only up to 8%. Without four-phonon scattering, whose calculated rates are unsure once they are so high, the mean width would be 13.2%. The solution itself came to 1.05 W/(m K), as a mean over directions. That and the figures below may be far off, and count as no values. In our tests, crystals that were too anharmonic mostly came out at 0.4 to 0.9 times their measured conductivities, but CuI at 4 times. The force constants were fitted to the forces in 70 randomly displaced supercells, without the long-range forces of Born charges, which couldn't be calculated.", "By direction, the solution came to 1.55 W/(m K) along a, 0.50 along b and 1.69 along c, and its principal values are 0.11, 0.50 and 2.52. The lowest lies 36° from the normal to b and c.", "The heat capacity is 2.26 MJ/(m³ K). In displacements as large as classical thermal motion's, the cubic forces are 36% of the harmonic ones. The strongest bonds set that figure, which says little of a loosely held atom. Over all the modes, most of which carry little heat, the phonons' widths are on average 98.2% of their frequencies, and would be 13.2% without four-phonon scattering. Four-phonon collisions make 77% of the scattering of those that carry the heat.", "Half of the heat is carried by phonons below 24 cm⁻¹, and nine tenths below 50, in a spectrum that reaches 1225 and whose widest gap runs from 288 to 1162. Half is carried by free paths of over 1.4 nm, in modes that hold 0.24% of the heat capacity. Half is carried by phonons that are faster than 2.0 km/s, and half by those that live longer than 0.60 ps. These medians follow whichever modes still carry the heat, so more scattering can raise them. Those figures are of the mean over directions. In the worst one, half of the heat is carried by modes that hold 0.22% of the heat capacity, and the carriers' velocities have a median component that way of 1.3 km/s, and their lifetimes a median of 0.47 ps. In the best, those are 0.20%, 1.5 km/s and 0.56 ps.", "By frequency, 35% of the heat is carried below 20 cm⁻¹, and from there, in steps of 10 cm⁻¹, the shares are 27, 20, 8, 3, 2 and 1%, with 4% above 80. By branch, counted from the lowest at each wavevector, the first 6 carry 26, 46, 14, 5, 2 and 1%, and the other 54 together 6%.", "These are the 8 modes with the largest shares of the heat on this mesh of 385 wavevectors, each with its number of equivalent wavevectors, its frequency, speed and lifetime, and their joint share: branch 2 at q = (0, 1/5, 0), ×2, 12 cm⁻¹, 1.8 km/s, 4.9 ps, 5.8%; branch 2 at q = (1/11, 1/5, 0), ×4, 21 cm⁻¹, 2.3 km/s, 1.6 ps, 5.3%; branch 2 at q = (0, 0, 1/7), ×2, 14 cm⁻¹, 2.5 km/s, 2.5 ps, 4.7%; branch 2 at q = (0, 1/5, 1/7), ×4, 17 cm⁻¹, 2.1 km/s, 1.5 ps, 3.8%; branch 2 at q = (1/11, 1/5, −1/7), ×4, 23 cm⁻¹, 2.2 km/s, 1.1 ps, 3.2%; branch 2 at q = (1/11, 0, 0), ×2, 17 cm⁻¹, 2.4 km/s, 1.5 ps, 3.2%; branch 3 at q = (0, 0, 1/7), ×2, 17 cm⁻¹, 2.9 km/s, 1.0 ps, 2.7%; branch 3 at q = (0, 1/5, 0), ×2, 24 cm⁻¹, 2.9 km/s, 0.82 ps, 2.5%. The modes nearest Γ also stand for the longer waves that the mesh misses, so their shares, and those of the lowest frequencies, depend on the mesh. The four-phonon rates are sampled at random, so the lifetime and share of a mode that is scattered mostly that way can be far off.", "It would be 26% higher without four-phonon scattering, the same with one isotope of each element, and the same by relaxation times. Tunnelling between modes gives 97% of it, or 1.0 W/(m K), which is left out of the shares of the heat above. In grains of 100 nm, whose walls scatter every phonon, it is 1.05 W/(m K), or 100% as much. That includes 1.0 W/(m K) of tunnelling, which was calculated again with the walls' scattering added to the modes' widths. Of the heat in those grains, tunnelling aside, half is carried below 24 cm⁻¹ and nine tenths below 51, and the lowest three branches carry 86%. With tunnelling, the conductivity within such a grain is 1.55 W/(m K) along a, 0.50 along b and 1.69 along c. Tunnelling isn't calculated again for the mean values without four-phonon scattering and with one isotope of each element, but is held at 1.0 W/(m K).", "By the fitted force constants, the lowest optical mode at Γ is 33 cm⁻¹, with 79% of its kinetic energy on Ba and 21% on O; and the lowest mode of the waves that double the cell, at q = (0, 1/2, 0), is 23 cm⁻¹, with 71% of its kinetic energy on Ba and 29% on O. Under 40 cm⁻¹ the fit can be off by tens of cm⁻¹, and can hide a weak instability. A mode can be low because its atoms are heavy, so these shares needn't show which atom is held most loosely.", "At 600 K its phonons are strongly damped. Heat then also shifts their frequencies, which is left out, and can change the value by a third or more. The widths and the four-phonon share may be too high, and the conductivity too low, since the crystal has stiff bonds, with phonons up to 1225 cm⁻¹, and where such bonds swing, as in a molecular ion, this method can overstate four-phonon scattering.", "A separate calculation of its harmonic spectrum, by frozen waves, found no imaginary mode at its own wavevectors.", "The remaining notes are on the crystal's structure and ground state.", "Started from a learned potential's guess instead, DFT relaxes the crystal into another form, with space group P2_1/c and 16.13 Å³ per atom, which is 14 meV per atom lower, and which the energy above the hull doesn't count."]}, "run_times": {"this_property": ["Drawing of randomly displaced supercells: 2 s on 4 vCPUs (Intel Xeon).", "r²SCAN single point, 74 runs (spin-polarised): from 21 s (60 atoms, 2×2×2 k-mesh) to 2.6 min (100 atoms, 18 k-points) on 16 vCPUs (AMD EPYC), summing to 52 min.", "PBEsol single point (20 atoms, 36 k-points, spin-polarised): 18 s on 4 vCPUs (AMD EPYC).", "PBEsol single point (20 atoms, 270 k-points, spin-polarised): 25 s on 16 vCPUs (AMD EPYC).", "PBEsol relaxation, 2 runs (20 atoms, spin-polarised): 15 s (128 k-points, 2 steps) and 42 s (56 k-points, 17 steps) on 16 vCPUs (AMD EPYC).", "PBEsol single point with band energies, 3 runs (20 atoms, 270 k-points, spin-polarised): from 23 s (bands at 20 k-points) to 64 s (bands at 249 k-points) on 16 vCPUs, summing to 2.0 min.", "phono3py and FourPhonon, phonon Boltzmann transport with three-phonon scattering and randomly sampled four-phonon processes, after a fit of force constants to given forces (20 atoms, 385 three-phonon q-points): 6.8 min on 16 vCPUs (AMD EPYC).", "Together these used 17 vCPU-hours."]}}